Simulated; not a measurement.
{"formula": "KCu3S2", "space_group": "C2/m", "property": "an insulator's quasiparticle gap, as photoemission measures it", "method": {"name": "G₀W₀, starting from the crystal as relaxed in r²SCAN", "program": "dft", "settings": {"start": "PBE"}, "as_run": ["G₀W₀ from PBE, by the DFT code, on the structure that r²SCAN relaxed in the DFT code, with the screening's full dependence on frequency and without spin–orbit coupling or phonons."], "by_quantity": ["band gap, least direct gap: G₀W₀ from PBE"], "in_general": "One step of many-body perturbation theory corrects a starting functional's band edges for screened exchange and correlation. Excitons, phonons and spin–orbit coupling, which usually lower absorption edges, are left out. Started from r²SCAN it averaged 0.1 eV above 24 simple solids' measured gaps, and started from HSE06 0.3, scattering by 0.2. Those tests extrapolated the basis, where this calculation takes the DFT code's correction for it, and their errors needn't hold where compact d or f levels form a band edge. The DFT code calculates the quasiparticle levels. Our own scripts extrapolate them in k-points, apply the DFT code's correction for the incomplete basis, interpolate the corrections onto the crystal's denser bands, and for heavy atoms may estimate spin–orbit coupling from its effect in r²SCAN.", "caveats": ["One step of GW depends on its start. From PBE it usually leaves gaps too narrow, most with shallow filled d levels, or where it more than doubles PBE's gap."]}, "notes": ["G₀W₀ from PBE, by the DFT code, on the structure that r²SCAN relaxed in the DFT code, with the screening's full dependence on frequency and without spin–orbit coupling or phonons."], "caution": "Some of these results are doubtful; see the notes after them.", "structure": {"cell": {"a": 14.52, "b": 3.869, "c": 8.246, "beta": 113.04}, "sites": [["K", "4i", 0.1338, 0, 0.0434], ["Cu", "4i", 0.0649, 0, 0.4115], ["Cu", "4i", 0.31, 0, 0.5799], ["Cu", "4i", 0.4061, 0, 0.3614], ["S", "4i", 0.1935, 0, 0.691], ["S", "4i", 0.4774, 0, 0.7589]], "relaxed_in": "r²SCAN", "starting_structure": "a measured one from the Crystallography Open Database"}, "values": {"band_gap_by_G₀W₀_from_PBE_in_eV": 1.37, "least_direct_gap_by_G₀W₀_from_PBE_in_eV": 1.44, "excess_of_the_least_direct_gap_over_the_band_gap_by_G₀W₀_from_PBE_in_eV": 0.08}, "notes_on_the_results": {"notes": ["Band gap by G₀W₀: 1.37 eV, indirect, from the zone-boundary point k = (1, 0, −0.5) to Γ. The least direct gap is 1.44 eV, at Γ. Here k is in the reciprocal axes of the conventional cell.", "In PBE, G₀W₀'s two edge states lie 0.47 eV apart. With bare exact exchange in place of PBE's exchange and correlation they would lie 8.2 eV apart, so screening takes back 6.9 eV. The quasiparticles' weights Z are 0.70 at the top and 0.75 at the bottom.", "Convergence: 72 k-points, with the screening and the empty bands cut off at 100 eV, give an unconverged 1.00 eV between the final edge states. Extrapolating the mesh, from 30 and 72 points, changes that by +0.03 eV. The DFT code's own correction for the incomplete basis, taken from two further runs on that finer mesh, one without it and one with it and with the program's own choice of bands and screening cutoff, changes those states' separation by +0.34 eV. The numerical error is about ±0.25 eV, mostly from the basis. That error's share from the basis isn't measured for this crystal, but is taken as 40% of the correction, and at least 0.25 eV.", "The compact d levels of Cu converge very slowly with the basis in GW, so where they form a band edge, the gap rests on the DFT code's correction for that basis, and may be off by a few tenths of an eV. Spin–orbit coupling changes r²SCAN's gap by under 0.02 eV."], "on_the_method": {"caveats": ["The compact d levels of Cu converge very slowly with the basis in GW, so where they form a band edge, the gap rests on the DFT code's correction for that basis, and may be off by a few tenths of an eV.", "The numerical error is about ±0.25 eV, mostly from the basis. That error's share from the basis isn't measured for this crystal, but is taken as 40% of the correction, and at least 0.25 eV."], "uncertainty_of_the_calculation": {"band gap": "0.25 eV"}}}, "run_times": {"this_calculation": ["G₀W₀@PBE quasiparticle energies with their ground state (12 atoms, 15 k-points, 562 bands, 100 eV screening cutoff): 3.1 min on 4 vCPUs (Intel Xeon).", "G₀W₀@PBE quasiparticle energies with their ground state (12 atoms, 30 k-points, 562 bands, 100 eV screening cutoff): 5.1 min on 16 vCPUs (Intel Xeon).", "G₀W₀@PBE quasiparticle energies with their ground state (12 atoms, 72 k-points, 562 bands, 100 eV screening cutoff): 29 min on 60 vCPUs (AMD EPYC).", "r²SCAN single point with band energies, 2 runs (12 atoms, 108 k-points): 10 s (bands at 17 k-points) and 17 s (bands at 11 k-points) on 4 vCPUs (AMD EPYC).", "G₀W₀@PBE quasiparticle energies without the basis correction, with their ground state (12 atoms, 72 k-points, 562 bands, 100 eV screening cutoff): 57 s on 16 vCPUs (Intel Xeon).", "G₀W₀@PBE quasiparticle energies with the basis correction, with their ground state (12 atoms, 72 k-points, 372 bands, 100 eV screening cutoff): 62 s on 16 vCPUs (Intel Xeon).", "r²SCAN+SOC single point with band energies (12 atoms, 80 k-points, with a search for the band edges over many further k-points): 16 s on 16 vCPUs (AMD EPYC).", "Together these used 31 vCPU-hours."]}}